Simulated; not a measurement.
{"formula": "TaNbCrRu", "space_group": "P4mm", "property": "relaxed structure and formation energy", "method": {"name": "r²SCAN", "program": "dft", "known_error": "On alloys and other crystals with few anions or none in our tests, it missed measured formation enthalpies by 0.05 eV per atom and volumes by 1.5% on average. Its competing phases and elements may have used any of our builds. Put on one zero, their energies agreed within 0.13 meV per atom in nine of ten, but about one magnetic run in fifty ended in another state."}, "notes": ["A learned potential took the relaxation's first steps, and DFT finished it. No distortion of lower symmetry was looked for, except any that an order of spins or orbitals brings, so the crystal may be unstable against one.", "The values with spin–orbit coupling rest on a further run, with no atom moved. All the others leave it out.", "The hull is built from a list of measured and predicted phases of these elements, in the same method. Most of those were relaxed by a learned potential and then loosely by DFT, which in a few left the potential's cell as it was.", "In our tests the cohesive energies of 22 transition metals missed by 0.4 eV per atom on average, and a compound carries its elements' errors in proportion.", "The states at the Fermi level are averaged over about 0.1 eV.", "Our list of phases has no other structure of this formula, so none was compared.", "r²SCAN puts the magnetic metals Cr, Fe and Co too low in energy beside many of their compounds, so one that has been made can seem unstable, most of all where that element is among its competing phases. In our tests, the formation energies of CoSb, Co₂P, Zr₂Co, HfCo₂, FeGe, FeSi and Cr₃Si lay about 0.1 to 0.2 eV per atom above measured ones, but those of Pt's alloys with Cr or Fe (CrPt₃, FePt, FePt₃ and Fe₃Pt) lay about as far below."], "values": {"formation_energy_eV_per_atom": -0.222, "energy_above_hull_meV_per_atom": 38, "cohesive_energy_eV_per_atom": 6.27, "band_gap_eV": 0.0, "states_at_fermi_level_per_eV_per_atom": 0.3, "unenhanced_sommerfeld_coefficient_mJ_per_K2_per_mol_of_atoms": 0.71, "density_g_per_cm3": 11.69, "volume_Å3_per_atom": 15.16, "magnetic_order": "none", "formation_energy_with_spin_orbit_eV_per_atom": -0.228, "band_gap_with_spin_orbit_eV": 0.0, "states_at_fermi_level_with_spin_orbit_per_eV_per_atom": 0.3, "dimensions_of_bonding": 3, "is_polar": true, "nearest_neighbours_Å": {"Nb–Cr": 2.66, "Ta–Cr": 2.67, "Ta–Ru": 2.73}, "neighbours": {"Ta": "4 Cr at 2.67 Å, 4 Ru at 2.73 Å, 2 Nb at 3.01 and 3.26 Å and 4 Ta at 3.11 Å", "Nb": "4 Cr at 2.66 Å, 4 Ru at 2.75 Å, 2 Ta at 3.01 and 3.26 Å and 4 Nb at 3.11 Å", "Cr": "4 Nb at 2.66 Å, 4 Ta at 2.67 Å, 4 Cr at 3.11 Å and 2 Ru at 3.12 and 3.14 Å", "Ru": "4 Ta at 2.73 Å, 4 Nb at 2.75 Å, 4 Ru at 3.11 Å and 2 Cr at 3.12 and 3.14 Å"}, "lowest_mixture_of_other_formulas": [{"formula": "TaNbRu", "space_group": "P3m1", "share_of_atoms": 0.75, "formation_energy_eV_per_atom": -0.347, "structure_is_from": "OQMD"}, {"formula": "Cr", "share_of_atoms": 0.25}], "energy_above_that_mixture_meV_per_atom": 38}, "structure": {"cell": {"a": 3.111, "c": 6.264}, "sites": [["Ta", "1a", 0, 0, 0], ["Nb", "1a", 0, 0, 0.4802], ["Cr", "1b", 0.5, 0.5, 0.2409], ["Ru", "1b", 0.5, 0.5, 0.7427]], "relaxed_in": "r²SCAN", "before_relaxation": {"source": "a calculated one from the Alexandria database", "space_group": "P4mm", "cell": {"a": 3.129, "c": 6.311}, "sites": [["Ta", "1a", 0, 0, 0], ["Nb", "1a", 0, 0, 0.4789], ["Cr", "1b", 0.5, 0.5, 0.2401], ["Ru", "1b", 0.5, 0.5, 0.7432]]}}, "notes_on_the_results": {"notes": ["The formation energy is relative to bcc Ta, bcc Nb, antiferromagnetic bcc Cr and hcp Ru.", "No lower state came from starting with parallel or opposed spins."]}, "run_times": {"relaxation_and_ground_state": ["The learned potential PET-OMat, first guess at the structure, which DFT may not use (4 atoms): 13 s on 4 vCPUs (AMD EPYC).", "r²SCAN single point, 15 runs: from 6 s (4 atoms, 512 k-points, light settings) to 26 s (8 atoms, 256 k-points, spin-polarised, light settings) on 4 vCPUs, summing to 3.8 min.", "r²SCAN single point (16 atoms, 128 k-points, spin-polarised, light settings): 18 s on 16 vCPUs (Intel Xeon).", "r²SCAN relaxation (4 atoms, 576 k-points, 6 steps): 11 s on 4 vCPUs (AMD EPYC).", "r²SCAN relaxation (4 atoms, 3,388 k-points, 6 steps): 13 s on 16 vCPUs (AMD EPYC).", "r²SCAN single point with band energies (4 atoms, 810 k-points, bands at 306 k-points): 11 s on 4 vCPUs (AMD EPYC).", "r²SCAN single point with density of states (4 atoms, 2,250 k-points): 30 s on 4 vCPUs (Intel Xeon).", "r²SCAN+SOC single point with density of states (4 atoms, 2,250 k-points): 21 s on 16 vCPUs (AMD EPYC).", "Together these used 33 vCPU-minutes."]}}